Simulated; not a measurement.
{"formula": "C5H5Br3GaN", "space_group": "P2_1/c", "property": "refractive index and optical absorption", "method": {"name": "r²SCAN+rVV10 by independent particles, moved to HSE06's gap, without excitons, local fields, phonons or spin–orbit coupling", "program": "dft", "known_error": "In our tests on three crystals of molecules or rare-gas atoms the refractive index was 6 to 9% too high, partly because their relaxed cells are denser than the measured ones."}, "notes": ["Local fields, which are strong in a molecule or a molecular ion, would lower the index most along its bonds, and can halve the birefringence.", "The onsets rest on HSE06's gap, which is too narrow in such crystals, and leave out excitons, which lower a real edge and so take back much of that error, or reverse it. In our two tests, that gap lay 0.3 and 0.4 eV above the measured edge of absorption.", "Coordinates of k are in the reciprocal axes of the conventional cell.", "The remaining notes are on the crystal's structure and ground state.", "In a crystal of molecules, the gap in r²SCAN+rVV10 was typically 35 to 45% narrower than by G₀W₀ in our tests."], "caution": "Some of these results are doubtful; see the notes after them.", "values": {"refractive_index_at_long_wavelengths": 1.75, "electronic_permittivity": 3.08, "refractive_index_at_589_nm": 1.79, "refractive_index_at_589_nm_by_polarisation": {"at 14° from c": 1.69, "along b": 1.8, "at 41° from a": 1.87}, "birefringence_at_long_wavelengths": 0.169, "birefringence_at_589_nm": 0.185, "abbe_number": 30, "onset_of_direct_absorption_at_1_per_μm_eV": 4.86, "onset_above_band_gap_eV": 0.03, "onset_of_direct_absorption_at_10_per_μm_eV": 5.2, "direct_absorption_at_589_nm_per_μm": 0, "efficiency_of_an_ideal_solar_cell_0.5_μm_thick_by_direct_absorption_percent": 0.0}, "structure": {"cell": {"a": 6.628, "b": 16.055, "c": 10.112, "beta": 116.76}, "sites": [["N", "4e", 0.2312, 0.1955, 0.2218], ["H", "4e", 0.1041, 0.7127, 0.4283], ["H", "4e", 0.1052, 0.5381, 0.7134], ["H", "4e", 0.2002, 0.5625, 0.4365], ["H", "4e", 0.4373, 0.6689, 0.13], ["H", "4e", 0.4958, 0.0165, 0.3699], ["Ga", "4e", 0.3097, 0.1857, 0.7193], ["C", "4e", 0.0214, 0.167, 0.1371], ["C", "4e", 0.0292, 0.5833, 0.3676], ["C", "4e", 0.1411, 0.0278, 0.2162], ["C", "4e", 0.3577, 0.0578, 0.3034], ["C", "4e", 0.3969, 0.1422, 0.3045], ["Br", "4e", 0.0305, 0.1243, 0.5112], ["Br", "4e", 0.3418, 0.1248, 0.9355], ["Br", "4e", 0.3415, 0.6876, 0.7827]], "relaxed_in": "r²SCAN+rVV10", "starting_structure": "a measured one from the Crystallography Open Database"}, "ground_state": {"method": "r²SCAN+rVV10", "program": "dft", "energy_above_hull_meV_per_atom": 138, "magnetic_order": "none"}, "notes_on_the_results": {"notes": ["Every transition is moved up by 0.90 eV, which makes the least direct gap 4.83 eV, as in HSE06. That is also its band gap.", "The transition across r²SCAN+rVV10's least direct gap, at the zone-boundary point k = (0.5, 0, 0), is forbidden or nearly so: its Kane energy 2|p|²/m is under 0.01 eV. The first transition at that point whose mean Kane energy is 1 eV or more lies 0.60 eV higher.", "Some polarisation reaches 1 per μm at 4.85 eV, and at 4.97 eV all of them do, a spread of 0.12 eV. The first polarisation lies at 57° from a and the last at 30° from a, 87° apart.", "Up to 12 eV, the mean ε₂, smoothed by 0.1 eV, has peaks of 5.0 at 6.5 eV, 1.9 at 7.2 eV, 4.4 at 8.3 eV and 3.4 at 10.3 eV.", "Spin–orbit coupling, which is left out, narrows the band gap by 0.07 eV, and may move the onsets by as much."]}, "run_times": {"this_property": ["HSE06 single point with band energies (60 atoms, 6 k-points, bands at 7 k-points): 56 s on 32 vCPUs (Intel Xeon).", "r²SCAN+rVV10 single point with independent-particle optics (60 atoms, 24 k-points, 324 bands, k·p interpolation between the k-points): 62 s on 16 vCPUs (AMD EPYC).", "r²SCAN+rVV10 single point with independent-particle optics (60 atoms, 24 k-points, 1 k-point for the optics, 109 empty bands): 44 s on 16 vCPUs (AMD EPYC).", "Together these used 58 vCPU-minutes."]}}